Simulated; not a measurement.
{"formula": "Ta2Ni3S8", "space_group": "Pbam", "property": "point defect", "of": {"defect": "Cl on S's site", "site": ["S", "4h", 0.0788, 0.3604, 0.5]}, "method": {"name": "r²SCAN supercell at one k-point, searched from several starting structures in PBEsol, corrected for its size, and set against HSE06's band edges", "program": "VASP 6.6.1, with our DFT code for the band edges and the permittivity, and pydefect 0.10.1 for the correction"}, "notes": ["Only the nearest neighbours are listed, so longer bonds may be left out."], "caution": "Some of these results are doubtful; see the notes after them.", "structure": {"cell": {"a": 10.36, "b": 14.264, "c": 3.327}, "sites": [["Ni", "2a", 0, 0, 0], ["Ni", "4g", 0.1484, 0.2681, 0], ["Ta", "4h", 0.1888, 0.8742, 0.5], ["S", "4g", 0.015, 0.8455, 0], ["S", "4g", 0.2122, -0.0002, 0], ["S", "4h", 0.0788, 0.3604, 0.5], ["S", "4h", 0.2321, 0.7086, 0.5]], "relaxed_in": "r²SCAN", "starting_structure": "a measured one from the Crystallography Open Database"}, "values": {"host_band_gap_eV": 1.09, "stable_charges": [1, 0], "further_charges_may_be_stable": true, "transition_levels": [{"charges": "+1/0", "above_valence_band_eV": null, "below_conduction_band_eV": null}], "formation_energy_with_fermi_level_at_valence_band_top_eV": {"+1": -0.25, "0": null}, "formation_energy_with_fermi_level_in_mid_gap_eV": 0.29, "growth_for_these_energies": {"favours_the_defect": "most", "chemical_potentials_from_elements_at_0_K_eV": {"Cl": -1.51, "S": -0.8}, "in_equilibrium_with": ["solid Ta₂NiS₅ from the Materials Project", "solid NiCl₂ from the Materials Project", "solid Ni₃S₂ from the Materials Project"]}, "unpaired_electrons": {"+1": 0, "0": 1}}, "ground_state": {"method": "r²SCAN", "program": "our DFT code", "energy_above_hull_meV_per_atom": 0, "magnetic_order": "none"}, "notes_on_the_results": {"notes": ["Charges from +1 to −1 were calculated, in a supercell of 78 atoms whose images lie 10.0 Å apart. There, at one mean-value k-point, away from Γ, VASP relaxed twelve defect structures with PBEsol, and then, with r²SCAN, the best at each charge that the defect held. A relaxation stops, often at its first step in the second functional, once it is predicted to gain under 4 meV more in the first or 8 meV in the second, and that gain is counted. One that runs out of steps may have up to 50 meV left. The size correction (after Kumagai and Oba) uses a static permittivity of 12.1 to 17.7 by axis. Of three sites it is on the one that is lowest at a charge of +1, by 0.03 and 0.57 eV in PBEsol. Its other charges were started only there, and on another site its levels may differ. Of the four sites that S has, only three were calculated.", "Aligned by the mean electrostatic potential, HSE06's valence-band top lies 0.41 eV below r²SCAN's, and its conduction-band bottom 0.04 eV below r²SCAN's, whose gap is 0.72 eV with the supercell's settings. These values leave out spin–orbit coupling, which hardly changes the ground state's gap. Unless it is said below, a deep level stays put while those edges move, so its depth changes by that edge's shift.", "It isn't known whether the defect can turn negative.", "At a charge of +1, it has 2 Ni at 2.32 Å and 1 Ta at 2.51 Å, where S had 2 Ni at 2.24 Å and 1 Ta at 2.42 Å. At a charge of 0 the defect has the localised electron. 26% of its orbital is on one Ni, with 22% on another Ni and 7% on one S nearby. The first Ni's 4 bonds to S, of 2.19 to 2.35 Å, change by between −0.03 and +0.04 Å, and its bond to Cl, of 2.32 Å, lengthens by 0.09 Å.", "The following capture's numbers are only for information, and aren't settled, since the energy of one of its two charges isn't. At a charge of 0 the defect can capture a hole from the valence-band top, which frees 0.65 eV. The atoms then move, by 1.6 amu^½ Å in mass-weighted distance, and give 0.14 eV to phonons, so the emission peaks at 0.52 eV. By the forces that set off that motion, the phonons' mean energy is 29 meV, and so the Huang–Rhys factor is 4.7. That makes the band 0.15 eV wide at half its height in the cold, and 0.21 eV at 300 K. The two states' parabolas cross 0.50 eV up, which is the classical barrier to capture without light. Any error in HSE06's gap passes into these energies.", "At a charge of −1 the extra electrons spread widely from each of the search's usual starting structures that settled in PBEsol, whose conduction band lies too low. So four distorted starting structures were relaxed again at a k-point where that band lies 0.37 eV higher. None gave a settled structure with those electrons localised in the gap. A DX centre isn't ruled out.", "At a charge of 0 the electron is loosely trapped. In our tests such ones came out up to 1.1 eV deeper than in HSE06, so that charge's energy and levels aren't settled.", "These numbers aren't settled, and are only for information. With the Fermi level at the valence-band top, the formation energy came out at 0.40 eV at a charge of 0. A localised carrier's energy is from an orbital of the distorted cell without it, and moves with its band edge from r²SCAN to HSE06. Counted from the valence-band top, the runs put the level (+1/0) at 0.65 eV.", "Cl₂ is taken as no richer than at 1000 K and 1 bar, and all else is at 0 K. With the Fermi level less than 0.25 eV above the valence-band top its energy is below zero, so it would form until it had pushed the Fermi level back.", "The remaining notes are on the crystal's structure and ground state.", "At its size, the gap in r²SCAN is typically 20 to 40% too narrow, by our tests, and can be under half the real one."], "on_the_method": {"known_error": "Twenty donors' levels were 0.15 eV from measured ones on average, but the seven deeper than 0.1 eV were 0.4 off and the worst 1.4; formation energies were 0.5 eV off for Schottky and Frenkel pairs, nearly all in halides, and a like calculation of neutral oxygen vacancies was 0.8 eV off."}}, "run_times": {"this_property": ["Our DFT code, HSE06 single point with band energies (26 atoms, 32 k-points, bands at 6 k-points): 5.5 min on 32 vCPUs (AMD EPYC).", "Our DFT code, HSE06 single point (26 atoms, 32 k-points): 3.2 min on 32 vCPUs (AMD EPYC).", "Our DFT code, r²SCAN single point with band energies (26 atoms, 40 k-points, bands at 4 k-points): 34 s on 4 vCPUs (AMD EPYC).", "Our DFT code, r²SCAN DFPT Γ-point phonons, permittivity and Born charges with their ground state (26 atoms, 60 k-points, 144-point k-mesh for the density and further k-points of its own for the field's response): 17 s on one H100 GPU.", "pydefect, finite-size charge corrections, 17 runs: 2 to 7 s each on 4 vCPUs (AMD EPYC), summing to 53 s.", "Its runs, timed or not, include those on the perfect crystal, and any on an element, but not those behind its hull of competing phases."]}}